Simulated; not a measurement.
{"formula": "La3AsN", "space_group": "C2/m", "property": "relaxed structure and formation energy", "method": {"name": "r²SCAN+rVV10", "program": "dft"}, "notes": ["The hull is built from a list of measured and predicted phases of these elements, in the same method. Most of those were relaxed by a learned potential and then loosely by DFT, which in a few left the potential's cell as it was.", "The states at the Fermi level are averaged over about 0.1 eV.", "A label such as La1 counts that element's sites, in the structure's order.", "The formation energy is relative to double hcp La, grey As and N₂ molecules.", "Our list of phases has no other structure of this formula, so none was compared.", "r²SCAN+rVV10 can give a metal moments that are too large, or that the real one lacks, and can choose the wrong order."], "structure": {"cell": {"a": 16.217, "b": 4.116, "c": 8.387, "beta": 96.73}, "sites": [["La", "4i", 0.0402, 0, 0.3147], ["La", "4i", 0.1563, 0, 0.972], ["La", "4i", 0.3296, 0, 0.38], ["As", "4i", 0.3129, 0, 0.7561], ["N", "4i", 0.0899, 0, 0.5927]], "relaxed_in": "r²SCAN+rVV10", "before_relaxation": {"source": "a calculated one from the Alexandria database", "space_group": "C2/m", "cell": {"a": 16.411, "b": 4.107, "c": 8.368, "beta": 96.46}, "sites": [["La", "4i", 0.0421, 0, 0.3162], ["La", "4i", 0.1597, 0, 0.9687], ["La", "4i", 0.3304, 0, 0.3778], ["As", "4i", 0.3103, 0, 0.7539], ["N", "4i", 0.0879, 0, 0.5943]]}}, "values": {"formation_energy_eV_per_atom": -1.277, "energy_above_hull_meV_per_atom": 104, "cohesive_energy_eV_per_atom": 5.39, "band_gap_eV": 0.0, "states_at_fermi_level_per_eV_per_atom": 0.46, "unenhanced_sommerfeld_coefficient_mJ_per_K2_per_mol_of_atoms": 1.09, "density_g_per_cm3": 6.04, "volume_Å3_per_atom": 27.8, "magnetic_order": "antiferromagnetic", "kind_of_order_is_decided_in_this_method": true, "net_moment_μB_per_formula_unit": 0.0, "dimensions_of_bonding": 3, "is_polar": false, "nearest_neighbours_Å": {"La–N": 2.33, "La–As": 3.07}, "neighbours": {"La1": "2 N at 2.33 and 2.38 Å (84° apart), 2 As at 3.25 Å and 5 La at 3.51 to 3.76 Å", "La2": "3 As (2 at 3.07 and 1 at 3.29 Å), 1 N at 3.24 Å and 6 La at 3.61 to 3.76 Å", "La3": "2 N at 2.43 Å (116° apart), 3 As at 3.20 Å and 11 La at 3.63 to 4.17 Å", "As": "8 La at 3.07 to 3.29 Å", "N": "5 La (4 at 2.33 to 2.43 and 1 at 3.24 Å)"}, "lowest_mixture_of_other_formulas": [{"formula": "La4N3", "space_group": "R-3m", "share_of_atoms": 0.467, "formation_energy_eV_per_atom": -1.388, "structure_is_from": "OQMD"}, {"formula": "LaAs", "space_group": "Fm-3m", "share_of_atoms": 0.4, "formation_energy_eV_per_atom": -1.834, "structure_is_from": "the Materials Project"}, {"formula": "La", "share_of_atoms": 0.133}], "energy_above_that_mixture_meV_per_atom": 104}, "notes_on_the_results": {"notes": ["DFT reaches this structure both by itself and after a learned potential has taken the relaxation's first steps. No distortion of lower symmetry was looked for, except any that an order of spins or orbitals brings, so the crystal may be unstable against one.", "Through its 2 As and 2 N, La1 shares edges with 5 La, and corners with 12 La (La–N/As–La 78 to 180°). Through its 3 As and 1 N, La2 shares edges with 6 La, and corners with 13 La (La–N/As–La 83 to 180°). Through its 3 As and 2 N, La3 shares edges with 10 La, and corners with 9 La (La–N/As–La 118 to 149°)."], "on_the_method": {"known_error": "On compounds with a large volume per atom in our tests, it missed measured formation enthalpies by 0.06 eV per atom and volumes by 1.7% on average. Its competing phases and elements may have used any of our builds. Put on one zero, their energies agreed within 0.13 meV per atom in nine of ten, but about one magnetic run in fifty ended in another state."}}, "run_times": {"relaxation_and_ground_state": ["The learned potential PET-MAD, first guess at the structure, which DFT may not use (10 atoms): 11 s on 4 vCPUs (Intel Xeon).", "r²SCAN+rVV10 single point, 2 runs (10 atoms, 36 k-points, spin-polarised): 31 to 32 s each on 4 vCPUs.", "r²SCAN+rVV10 single point, 19 runs: from 6 s (10 atoms, 144 k-points, light settings) to 84 s (20 atoms, 180 k-points, spin-polarised) on 16 vCPUs, summing to 10 min.", "r²SCAN+rVV10 relaxation, 3 runs (spin-polarised): from 23 s (10 atoms, 60 k-points, 5 steps) to 79 s (10 atoms, 162 k-points, 7 steps) on 16 vCPUs, summing to 2.9 min.", "r²SCAN+rVV10 single point with band energies (20 atoms, 180 k-points, bands at 131 k-points, spin-polarised): 98 s on 16 vCPUs (AMD EPYC).", "Together these used 4.0 vCPU-hours."]}}